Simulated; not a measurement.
{"formula": "YbNi2Ge2", "space_group": "I4/mmm", "property": "electric field gradients and quadrupole couplings", "method": {"name": "r²SCAN", "program": "dft", "known_error": "In our tests on 74 crystals, 83 quadrupole couplings of various elements lay typically 10% from the measured ones, and within 25% four times in five, though small ones can be far off."}, "notes": ["The gradients are for atoms at rest. Vzz is the tensor's principal value of largest size. A coupling is the size of eQVzz/h, for the isotope's tabulated quadrupole moment Q (Stone, IAEA, INDC(NDS)-0833, 2021).", "Spin–orbit coupling is left out, which can move the gradients at and beside Yb. In our tests it moved some heavy elements' by next to nothing, and Bi's in Bi₂Se₃ by over half.", "The remaining notes are on the crystal's structure and ground state.", "r²SCAN binds trivalent Yb too weakly, by about 0.6 eV for each Yb atom beyond its usual error, and divalent YbCl₂ by 0.4, in our tests against measurement. It also puts Yb's filled 4f levels too high, which narrows the gap of a compound of divalent Yb or closes it."], "caution": "The crystal's structure or ground state is in some doubt; see the notes after the results.", "structure": {"cell": {"a": 4.012, "c": 9.882}, "sites": [["Yb", "2a", 0, 0, 0], ["Ni", "4d", 0, 0.5, 0.25], ["Ge", "4e", 0, 0, 0.3709]], "relaxed_in": "r²SCAN", "starting_structure": "a calculated one from the Materials Project"}, "values": {"sites": {"Yb": {"Vzz_1e21_V_per_m2": null}, "Ni": {"Vzz_1e21_V_per_m2": 0.0}, "Ge": {"Vzz_1e21_V_per_m2": 7.59, "asymmetry": 0.0, "Vzz_axis": "along c (towards a neighbouring Ge)", "isotope": "73Ge", "quadrupole_coupling_size_MHz": 36.0, "highest_NQR_line_MHz": 5.99}}}, "ground_state": {"method": "r²SCAN", "program": "dft", "energy_above_hull_meV_per_atom": 0, "magnetic_order": "none"}, "notes_on_the_results": {"notes": ["In 10²¹ V/m², Vzz comes out as −3.12 (asymmetry 0.00) at Yb. That isn't given as a value, since the f shell may be partly filled, and this calculation can't be relied on for which of its orbitals are filled.", "By Löwdin's projections, Ge's p orbital along the axis of Vzz holds 0.92 electrons, and the two across it 1.09 each on average. These counts move charge from anions to cations, so they compare only between sites with like neighbours, and to about 0.03 electron. In our tests an imbalance of under 0.2 electron followed the gradient poorly.", "At Ni, Vzz is under 0.005 in size, and is counted as zero.", "The remaining notes are on the crystal's structure and ground state.", "Spin–orbit coupling takes the ground state's density of states at the Fermi level from 0.87 to 1.34 per eV per atom. So large a change may come from a sharp peak, and is then unreliable."]}, "run_times": {"this_property": ["r²SCAN single point with electric field gradients, 2 runs (5 atoms): 31 s (2,304 k-points) and 45 s (4,800 k-points) on 4 vCPUs (AMD EPYC).", "r²SCAN single point (5 atoms, 1,152 k-points): 18 s on 4 vCPUs (AMD EPYC).", "Together these used 6.3 vCPU-minutes."]}}